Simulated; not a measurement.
{"formula": "Mg3Sn2O7", "space_group": "Cmc2_1", "property": "orbital make-up of the electronic states", "method": {"name": "r²SCAN, with Löwdin's projections of the states", "program": "our DFT code", "known_error": "In our tests on 61 crystals, our DFT code and VASP agreed within 0.05 eV on a centre and 1 point on a share nine times in ten, but another choice of orbitals often changes a share by 10 to 60% of itself, and typically moves a centre by 0.1 eV, or by 0.3 for an early metal's d and 0.7 for a metal's p."}, "notes": ["Our DFT code projects the states on free atoms' orbitals, made orthogonal by Löwdin's method, and our own script averages over energy, so counts and shares are approximate.", "A shell's centre is the mean energy of the middle 80% of its filled states, over all its element's atoms, and its marks are the means around their 10% and 90% points. Its count includes its share of the bonds, so a formally empty shell has one too.", "What a shell has below the lowest energy that is counted, as in the 2s bands of N, O and F, is left out, so its count can be short.", "Energies are from the valence-band top, and states are counted down to −12 eV, or −17 for Sn 5s. A shell may have gaps between its marks, so its centre is a mean and needn't be a level. Weight in a distant band can pull a mark far out, and the centre too.", "The shares of the highest filled and the lowest empty state are means over any states that are degenerate with them. Those within 0.3 eV can differ, since a flatter band nearby can outweigh that state.", "These states are calculated without spin–orbit coupling, which would split Sn 5p.", "The remaining notes are on the crystal's structure and ground state.", "The gap in r²SCAN is typically 20 to 30% too narrow, by our tests."], "caution": "Some of these results are doubtful; see the notes after them.", "structure": {"cell": {"a": 18.393, "b": 5.312, "c": 5.421}, "sites": [["Mg", "4a", 0, 0.2394, 0], ["Mg", "8b", 0.2002, 0.2651, 0.0958], ["Sn", "8b", 0.1054, 0.2523, 0.5374], ["O", "4a", 0, 0.1225, 0.625], ["O", "8b", 0.077, 0.411, 0.2026], ["O", "8b", 0.1371, 0.0691, 0.8491], ["O", "8b", 0.2075, 0.3806, 0.4626]], "relaxed_in": "r²SCAN", "starting_structure": "a calculated one from the Alexandria database"}, "values": {"filled_shells": {"Sn 5s": {"electrons_per_atom": 0.6, "centre_eV": -6.14, "lower_mark_eV": -8.4, "upper_mark_eV": -4.1}, "Sn 5p": {"electrons_per_atom": 0.9, "centre_eV": -3.52, "lower_mark_eV": -5.0, "upper_mark_eV": -1.8}, "O 2p": {"electrons_per_atom": 5.2, "centre_eV": -1.78, "lower_mark_eV": -4.5, "upper_mark_eV": -0.3}}, "shares_within_0.3_eV_of_the_valence_band_top_percent": {"O 2p": 97, "the rest": 2}, "shares_within_0.3_eV_of_the_conduction_band_bottom_percent": {"Sn 5s": 31, "O 2p": 18, "Sn 5p": 2, "the rest": 50}, "shares_of_the_highest_filled_state_percent": {"O 2p": 98, "the rest": 2}, "shares_of_the_lowest_empty_state_percent": {"Sn 5s": 31, "O 2p": 14, "Sn 5p": 1, "the rest": 54}}, "ground_state": {"method": "r²SCAN", "program": "our DFT code", "energy_above_hull_meV_per_atom": 70, "magnetic_order": "none"}, "notes_on_the_results": {"notes": ["The rest of the states lies in shells that aren't named, such as most elements' outer s, or in no orbital, as between the atoms. At the conduction-band bottom it is so large that the named shells are a poor description. Most metals' empty p shells aren't projected on, so their neighbours' counts and shares take in part of that weight."]}, "run_times": {"this_property": ["Our DFT code, r²SCAN single point with density of states (24 atoms, 5×5×5 k-mesh, 1,210-point k-mesh for the density of states): 61 s on 16 vCPUs (AMD EPYC)."]}}